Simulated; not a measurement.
{"formula": "Sr2FeAmO6", "space_group": "Fm-3m", "property": "effective masses", "method": {"name": "r²SCAN+U without spin–orbit coupling or phonons, as the bare bands' conductivity masses, averaged over each edge's carriers at 300 K", "program": "The DFT code and BoltzTraP2 26.3.1", "known_error": "We have no test on magnets or on f bands, whose masses depend strongly on the functional and the U."}, "notes": ["The distance to the next band is the least at one k-point, among the states within 0.1 eV of the edge.", "A density-of-states mass is that of one band with both spins which would hold as many carriers.", "The moments are held in their order, which a real crystal may have lost at 300 K. Another order, even of nearly the same energy, can halve or double a heavy mass.", "These masses can depend strongly on the U, and with the same U two codes differed by a quarter in one of our tests. Real carriers in such a crystal may hop as small polarons, which are left out.", "In reality an actinide's 5f bands are much changed by spin–orbit coupling and by correlation, which are left out, so the figures for any edge that is made of them are only a rough guide.", "The remaining notes are on the crystal's structure and ground state.", "Nearly all the compounds of Am from which the hull is built are copies of like elements' compounds, so a missing competing phase is likelier than usual.", "A partly filled 5f shell has several states in r²SCAN, and a calculation can end in one that is up to 0.1 eV per atom above the lowest, with another gap and another ranking of the magnetic orders. In our tests against measurement, r²SCAN bound trivalent americium too weakly, by about 0.8 eV for each Am atom, and tetravalent by 0.4. So it can make americium divalent where it really isn't.", "The ground state's moments on americium are the spins alone, without the orbital moments that spin–orbit coupling brings. In trivalent americium, the usual kind, the orbital moment cancels the spin, so americium may really have no moment.", "r²SCAN puts the filled 5f levels of americium too high and the empty ones too low, so the real gap may be much wider than r²SCAN's, as it was by 1.5 to 2 eV in our tests of three dioxides.", "r²SCAN+U can choose the wrong magnetic order, or give one to a crystal that really has none."], "caution": "Some of these results are doubtful; see the notes after them.", "structure": {"cell": {"a": 8.166}, "sites": [["Sr", "8c", 0.25, 0.25, 0.25], ["Fe", "4a", 0, 0, 0], ["Am", "4b", 0.5, 0.5, 0.5], ["O", "24e", 0.242, 0, 0]], "relaxed_in": "r²SCAN+U (U = 2.5 eV on Fe)", "starting_structure": "a guess, made by putting other elements into another crystal's structure, with its cell estimated from like compounds, by learned potentials and a fit to DFT's volumes"}, "values": {"electron_mass_mₑ": 1.5, "electron_density_of_states_mass_mₑ": 2.4, "effective_density_of_conduction_states_at_300_K_per_cm3": 9.6e+19, "conduction_bottom_at": "L", "distance_to_the_next_conduction_band_of_its_spin_eV": 0.94, "distance_to_the_conduction_bottom_of_the_other_spin_eV": 1.12, "hole_mass_mₑ": 2.2, "hole_density_of_states_mass_mₑ": 3.4, "effective_density_of_valence_states_at_300_K_per_cm3": 1.6e+20, "valence_top_at": "L", "distance_to_the_next_valence_band_of_its_spin_eV": 0.19, "distance_to_the_valence_top_of_the_other_spin_eV": 0.93}, "ground_state": {"method": "r²SCAN+U", "program": "dft", "energy_above_hull_meV_per_atom": 29, "magnetic_order": "ferromagnetic"}, "notes_on_the_results": {"notes": ["The gap of these bands, 0.96 eV, is well under HSE06's, 2.40, so their edges may be other states than the real ones, or have other shapes.", "The remaining notes are on the crystal's structure and ground state.", "The crystal lies 29 meV per atom above another structure of this formula, one built by analogy with a form of Sr₂FeUO₆, in space group P2_1/c."]}, "run_times": {"this_property": ["r²SCAN+U single point with band energies (10 atoms, 7×7×7 k-mesh, bands at 20 k-points, spin-polarised): 36 s on 4 vCPUs (Intel Xeon).", "r²SCAN+U single point with band energies, 4 runs (10 atoms, 7×7×7 k-mesh, spin-polarised): from 13 s (bands at 111 k-points) to 51 s (bands at 320 k-points) on 16 vCPUs (Intel Xeon), summing to 2.2 min.", "BoltzTraP2, band interpolation and Boltzmann transport (10 atoms, 5 bands, 301 irreducible k-points): 7 s on 4 vCPUs (Intel Xeon).", "Together these used 38 vCPU-minutes."]}}